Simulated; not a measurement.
{"formula": "Tl3Mn2VTe6", "space_group": "C2/m", "property": "Bader charges", "method": {"name": "r²SCAN+rVV10, with Bader's analysis of the density", "program": "our DFT code", "known_error": "In our tests on over 100 crystals, our DFT code's and VASP's mean charges of an element differed by 0.01 e in the median, and by about 0.3 e at most, in perchlorates, where our DFT code's match a calculation with all the electrons."}, "notes": ["A Bader charge is not an oxidation state: in a salt it's usually smaller, and in an alloy it also counts how the atoms share the space.", "Our own script averages the atoms' charges, and gives any maximum of the density on a bond between two like atoms of a non-metal or metalloid to those atoms.", "Electrons between the atoms, as in an electride, count as an atom's unless the density has a maximum there.", "The values leave out spin–orbit coupling.", "The remaining notes are on the crystal's structure and ground state.", "r²SCAN+rVV10 can give a metal moments that are too large, or that the real one lacks, and can choose the wrong order."], "structure": {"cell": {"a": 7.164, "b": 12.425, "c": 7.965, "beta": 107.39}, "sites": [["Tl", "2a", 0, 0, 0], ["Tl", "4g", 0, 0.3355, 0], ["Mn", "4h", 0, 0.167, 0.5], ["V", "2d", 0, 0.5, 0.5], ["Te", "4i", 0.2326, 0, 0.693], ["Te", "8j", 0.2304, 0.3339, 0.697]], "relaxed_in": "r²SCAN+rVV10", "starting_structure": "a calculated one from the Alexandria database"}, "values": {"mean_charges_e": {"Tl": 0.44, "Mn": 0.95, "V": 1.14, "Te": -0.73}, "mean_basin_volumes_Å3": {"Tl": 29.3, "Mn": 13.4, "V": 12.8, "Te": 35.1}}, "ground_state": {"method": "r²SCAN+rVV10", "program": "our DFT code", "energy_above_hull_meV_per_atom": 12, "magnetic_order": "ferromagnetic"}, "run_times": {"this_property": ["Our DFT code, r²SCAN+rVV10 single point with Bader charges (12 atoms, 294 k-points, spin-polarised): 1.9 min on 16 vCPUs (Intel Xeon)."]}}